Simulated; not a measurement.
{"formula": "MgZr3PdPt2In2", "space_group": "Amm2", "property": "optical response and colour of a metal", "method": {"name": "r²SCAN", "program": "dft", "known_error": "In our tests on 21 metals, its reflectance near 633 nm missed the measured one by 4 percentage points in the median, but by 19 to 28 in copper, TiN and AuAl₂, and in an earlier test by 38 in VN."}, "notes": ["The spectrum is that of independent particles, without local fields or spin–orbit coupling. The free electrons' damping isn't calculated, but taken as 0.1 eV. The transitions between bands are smeared by 0.1 eV, and their lifetimes, which would smooth peaks and dips, are left out.", "A reflectance is a flat surface's at normal incidence, and the colour is that of its mirror reflection in daylight. They and ε are means over polarisations. The film is free-standing and has that mean ε, and the sunlight is AM1.5G. The sphere is far smaller than the wavelength, and a value for a range is a mean over photon energy.", "The lowest plasmon is taken as the first energy at which ε₁ rises through zero with an ε₂ under 2, or under 5 if that zero is sharp. The strongest peak of energy loss can lie far higher. Over 8 eV ε₁ often grazes zero, so the plasmon can be many eV wide, and another zero could have counted. Its energy hasn't been tested against measurement."], "values": {"unscreened_plasma_energy_of_free_electrons_eV": 3.14, "least_unscreened_plasma_energy_over_polarisations_eV": 1.36, "polarisation_of_plasmon_and_onset": "along a", "lowest_plasmon_eV": 14.05, "interband_onset_eV": null, "reflectance_percent": {"450 nm": 50, "550 nm": 57, "633 nm": 59, "650 nm": 60}, "permittivity_at_633_nm": {"ε1": -0.99, "ε2": 28}, "interband_ε2": {"0.5 eV": 30, "0.75 eV": 27, "1 eV": 26, "1.25 eV": 27, "1.5 eV": 30, "2 eV": 27, "3 eV": 13, "5 eV": 9.6}, "plasmonic_quality_−ε1/ε2_at_633_nm": 0.04, "colour_CIELAB": {"L*": 80, "a*": 0, "b*": 6, "C*": 6}, "sunlight_absorbed_by_an_opaque_piece_percent": 44, "daylight_through_a_10_nm_film_percent": 20, "width_of_hyperbolic_range_eV": 0.32, "absorption_of_a_small_sphere_in_water_um2_per_um3": {"400 to 700 nm": 15, "700 to 1350 nm": 3.9}, "mean_interband_ε2_from_800_to_2500_nm": 28}, "structure": {"cell": {"a": 3.575, "b": 13.133, "c": 7.392}, "sites": [["Mg", "2a", 0, 0, 0], ["Zr", "2b", 0.5, 0, 0.3338], ["Zr", "4e", 0.5, 0.1997, 0.9545], ["Pd", "2b", 0.5, 0, 0.7464], ["Pt", "4d", 0, 0.1629, 0.2378], ["In", "4d", 0, 0.1329, 0.6154]], "relaxed_in": "r²SCAN", "starting_structure": "a calculated one from the Open Quantum Materials Database"}, "ground_state": {"method": "r²SCAN", "program": "dft", "energy_above_hull_meV_per_atom": 21, "magnetic_order": "none"}, "notes_on_the_results": {"notes": ["The free electrons' plasma energy is 3.14 eV (4.9 along a, 1.4 along b and 1.8 along c). The plasmon is given for light polarised along a, where the crystal conducts best. That polarisation's ε₁ first rises through zero at 1.04 eV, but with an ε₂ of 19 that is too damped to count as a plasmon. The lowest zero that is sharp, or has little loss, is the plasmon at 14.05 eV.", "Up to 8 eV, the mean ε₂ of the transitions between bands has a local peak of 34 at 1.7 eV. For light polarised along a, the ε₂ of the transitions between bands is already over 1 at 0.3 eV, the lowest energy that is looked at, so no onset is given. A clear window, in which it stays under 1 just above the plasmon, is looked for only where the plasmon lies under 5 eV.", "At 633 nm, by axis, ε is −1.6 + 22i along a, 0.95 + 31i along b and −2.3 + 31i along c. Depending on the polarisation, it reflects 56% along a, 60% along b and 62% along c, a contrast of 6 points.", "The absorption of a small sphere of it in water has no strong, clear peak between 0.5 and 5 eV, but rises to 52 μm² per μm³ by 5 eV. The sphere's plasmon needs ε₁ near −3.5 and a small ε₂.", "From 0.3 eV, the lowest energy that is looked at, to 0.62 eV the crystal is hyperbolic: ε₁ is negative for one polarisation and positive for another, and in both larger in size than ε₂. The loss matters least at 0.43 eV, where ε is −103 + 57i along a, 41 + 36i along b and 37 + 26i along c. Its upper end is set by the positive ε₁, and just beyond it ε is 34 + 34i along c."]}, "run_times": {"this_property": ["r²SCAN single point with independent-particle optics (9 atoms, 336 k-points, 84-point k-mesh for the optics, 146 bands, k·p interpolation between the k-points): 1.9 min on 4 vCPUs (AMD EPYC)."]}}